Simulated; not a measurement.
{"material": "amorphous Zr₇₂Ni₂₂Mo₆", "nominal_atomic_percent": {"Mo": 6.0, "Ni": 22.0, "Zr": 72.0}, "how_its_cells_were_made": "The learned potential PET-MAD-S 1.6 cooled 6 melts of about 100 atoms (starting temperature 1800 to 2000 K) at 14 to 16 K/ps, with its pressure corrected to DFT's, to 45% of their starting temperature, and then to 300 K in a few ps. VASP, in r²SCAN at one k-point, without spin, then relaxed each glass's atoms and volume at 0 K. So fast a quench leaves more disorder than a real glass has, and the composition may really crystallise or unmix.", "cell": "Number 4 of 6. One cell's values scatter about the glass's.", "atoms_in_the_cell": {"Mo": 6, "Ni": 22, "Zr": 72}, "structure": {"method": "A learned potential's quench, relaxed in r²SCAN by VASP.", "cubic_cell_side_angstrom": 12.558, "positions_angstrom": {"Mo": [[10.98, 8.02, 12.44], [1.62, 2.55, 7.31], [8.01, 2.16, 7.35], [1.45, 0.57, 8.8], [2.03, 8.78, 2.39], [4.57, 0.93, 0.98]], "Ni": [[6.87, 5.78, 5.94], [12.03, 3.0, 5.45], [0.4, 12.51, 0.46], [7.48, 10.67, 5.56], [7.15, 2.31, 10.11], [11.18, 3.18, 10.45], [3.65, 9.36, 6.85], [7.5, 4.27, 1.52], [10.24, 6.71, 8.34], [2.44, 5.18, 5.78], [10.31, 6.38, 3.88], [7.47, 0.83, 12.44], [1.53, 7.12, 7.54], [7.98, 10.64, 9.68], [1.62, 5.35, 12.35], [5.99, 8.15, 5.32], [5.59, 9.85, 0.53], [4.09, 0.09, 3.77], [3.75, 10.13, 11.28], [0.37, 3.39, 2.83], [5.28, 6.79, 9.57], [1.51, 6.18, 10.03]], "Zr": [[11.7, 7.65, 6.42], [4.59, 5.4, 4.48], [3.97, 7.73, 12.43], [6.34, 4.15, 8.36], [6.32, 9.72, 7.6], [3.18, 10.85, 1.16], [12.2, 5.78, 1.57], [7.65, 6.88, 8.08], [8.91, 0.43, 10.11], [1.31, 10.17, 7.2], [7.67, 6.27, 3.4], [9.65, 8.51, 2.25], [8.75, 8.26, 5.44], [10.77, 10.46, 11.15], [12.31, 8.16, 3.48], [5.65, 12.11, 11.32], [2.65, 3.36, 1.02], [7.89, 1.87, 2.25], [9.09, 2.9, 12.04], [2.65, 0.76, 11.63], [3.02, 4.8, 8.16], [4.83, 10.53, 4.94], [10.21, 3.93, 3.02], [4.93, 2.51, 3.08], [0.19, 0.43, 5.93], [3.28, 0.33, 6.32], [9.75, 4.94, 6.17], [6.92, 5.47, 11.14], [12.23, 8.26, 9.45], [4.03, 2.06, 9.23], [2.34, 7.78, 5.17], [11.17, 10.47, 5.38], [8.23, 10.43, 0.0], [9.1, 12.21, 7.06], [1.99, 0.79, 2.32], [1.27, 10.75, 10.81], [4.76, 2.9, 6.27], [2.97, 8.22, 9.42], [0.1, 5.31, 4.76], [12.43, 5.03, 7.97], [2.39, 6.05, 2.46], [11.69, 5.64, 11.05], [12.14, 10.57, 1.65], [12.14, 2.8, 0.54], [1.71, 10.82, 4.19], [9.35, 5.7, 0.62], [11.97, 0.79, 10.88], [5.19, 5.25, 1.42], [5.69, 2.83, 12.1], [1.27, 3.36, 10.27], [6.18, 11.85, 2.19], [7.1, 7.68, 0.65], [11.67, 11.47, 8.51], [6.26, 0.27, 8.11], [9.18, 11.64, 3.42], [9.03, 7.73, 10.68], [9.99, 0.26, 0.7], [9.24, 4.33, 9.27], [2.15, 2.87, 4.54], [4.71, 6.93, 7.13], [9.77, 1.82, 5.12], [11.22, 2.14, 8.04], [11.74, 0.95, 3.09], [7.36, 3.59, 4.79], [3.85, 5.1, 10.97], [3.75, 11.31, 8.96], [9.53, 9.4, 8.08], [6.13, 9.05, 10.53], [7.2, 9.41, 3.11], [6.75, 0.59, 5.05], [4.66, 8.2, 2.8], [1.07, 8.04, 12.35]]}}, "density": {"method": "The volume that VASP's r²SCAN gave after the learned potential's quench.", "known_error": "Against 31 measured amorphous metals it was 3% high on average, and its root-mean-square error in a change was 9%.", "g_per_cm3": 7.07}, "resistivity": {"method": "Calculated by the Kubo–Greenwood formula, in r²SCAN without spin, by our plane-wave PAW DFT code, at 500 eV on a shifted 3×3×3 mesh. The formula's delta function is broadened to a half-width of 0.1 eV at 1/e of its height. The conductivity is averaged over the axes. The structure is VASP's relaxed one, with no thermal motion, so the temperature enters only by the Fermi function. Spin–orbit coupling, localisation beyond the cell, and a real sample's impurities, voids and surfaces are left out.", "known_error": "It narrowly missed our bar on 93 measured amorphous metals with under 40% of Mn, Fe and Co. It was about 10% low on average, and the root-mean-square error of the logarithm was 26% (32% among films), against 53% for one constant. By a split made afterwards, the 71 that are based on transition metals give 21% against 28%, with 83% of clearly different pairs in the right order, where our bar is 85%. All ten that measure over 300 µΩ cm came out at 0.4 to 0.7 of that. Only one of the 93 held nitrogen, and none was a boride or phosphide of an early transition metal.", "at_300_k_microohm_cm": 152.0, "at_other_broadenings_microohm_cm": {"0.05 eV": 166.0, "0.2 eV": 150.0, "0.4 eV": 146.0}, "notes_on_the_results": {"cautions": ["Among the checked alloys that were calculated at 100 to 200 µΩ cm, one constant did as well as this method (22%), so a small difference from another such alloy may not be real."]}}, "density_of_states": {"method": "Our sums over the same levels, in r²SCAN without spin, by our plane-wave PAW DFT code, each broadened by exp(−x²/s²) with s = 0.15 eV, and counting both spins.", "known_error": "It wasn't checked against measurements. A measured Sommerfeld coefficient is larger than the bare one, by the electrons' coupling to vibrations and spins.", "at_the_fermi_level_per_ev_and_atom": 0.99}, "run_times": ["r²SCAN ground state and Kubo–Greenwood sums in our DFT code (100 atoms): 376 s on 16 vCPUs (AMD EPYC)."]}